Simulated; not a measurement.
{"series": "A molecule breaks one of a surface atom's bonds (the etchant: H₃PO₄; the proton's relay: none; the surface: α-quartz SiO₂(0001) with 9.7 geminal silanols per nm²; the site: 1; the atom's end groups at first: (OH)₂; the kind of bond: one to the solid; the earlier steps' gas: H₂O)", "what_changes": "the number of earlier steps on that atom", "about": "These values are gathered from the members' own records, and the series may have further members that aren't given here. A pair of members is compared in the methods that have both. The methods disagree on it if two put it in opposite orders, each by more than any stated margin, and it's otherwise too close to tell if one is within that margin. Signs are counted likewise. A percentage is null where the mean size is within the margin. Agreement between methods doesn't show that they're right.", "quantities": [{"quantity": "the barrier from the lowest earlier minimum on the surface to the saddle, in eV", "methods_and_checks": ["Plane-wave PAW DFT on slabs in VASP 6.6.1, with no zero-point terms. A learned potential proposed the structures, r²SCAN+rVV10 converged them, and any other method is a single point on those. Where 17 saddles from the same search were set against experiments, mostly for small molecules on silicon and metals, r²SCAN+rVV10's energy from the gas was off by 0.38 eV on average (70% of their mean size), and too low in 16. Against seven measured activation energies of eliminations from silanes, halodisilanes and germanes in the gas, r²SCAN+rVV10 with zero-point terms was off by 0.18 eV on average (8%), and missed our mark on the changes between like reactions (0.28 eV off, or about 100% of their mean size). On those molecules ωB97M-V (7%) and CCSD(T) (5%) met our marks. The highest step of one atom's removal didn't predict the measured activation energies of eight whole etches of Si and SiO₂, and missed our mark. Three of those, all by halogens or their atoms, had a stage for which no path to a stable product was found, and the other five were off by 0.8 eV on average (about 80%). These checks, and any counts of repeated searches, are from calculations in our DFT code, another code. The quickest 26 of 28 steps that were searched afresh in both codes had the same sort of outcome, though in one a search found only a part of the path. Their r²SCAN+rVV10 barriers and other energies differed by a mean 0.018 eV (under 2%), and by at most 0.05 eV but for two reaction energies (0.13 and 0.28 eV), whose searches probably found different products. The other 2 weren't compared. RPBE has no dispersion term, so can put a state that dispersion binds, as it does a large adsorbed molecule, far too high. The methods' agreement is therefore also counted without it. A value “on a cluster” is a hybrid's on the slab, corrected to the named method on a cluster that is cut from it, and so isn't independent of that hybrid's."], "members": [{"member": "0, (*O)₂Si(OH)₂, bond to *O (a back bond)", "r²SCAN+rVV10": 1.8, "CCSD(T) on a cluster": 1.99, "HSE06-D3(BJ)": 1.95, "rev-vdW-DF2": 1.86, "RPBE": 2.36, "ωB97M-V on a cluster": 1.93}, {"member": "1, (*O)Si(OH)₃, bond to *O (a back bond)", "note": "Its own record lists a doubt.", "r²SCAN+rVV10": 1.4, "CCSD(T) on a cluster": 1.62, "HSE06-D3(BJ)": 1.58, "rev-vdW-DF2": 1.5, "RPBE": 2.53, "ωB97M-V on a cluster": 1.56}], "agreement": {"margin": 0.03, "all methods but CCSD(T) on a cluster and RPBE and ωB97M-V on a cluster": {"on_each_member's_sign": {"agree": 2, "disagree": 0}, "on_each_pair's_order": {"agree": 1, "disagree": 0}}, "all methods": {"on_each_member's_sign": {"agree": 2, "disagree": 0}, "on_each_pair's_order": {"agree": 0, "disagree": 1}}, "HSE06-D3(BJ) against r²SCAN+rVV10": {"on_each_member's_sign": {"agree": 2, "disagree": 0}, "on_each_pair's_order": {"agree": 1, "disagree": 0}, "mean_difference": 0.165, "mean_absolute_difference_as_percent_of_the_mean_size": 10.3, "mean_absolute_difference_in_changes_between_members_as_percent_of_their_mean_size": 7.5}, "rev-vdW-DF2 against r²SCAN+rVV10": {"on_each_member's_sign": {"agree": 2, "disagree": 0}, "on_each_pair's_order": {"agree": 1, "disagree": 0}, "mean_difference": 0.08, "mean_absolute_difference_as_percent_of_the_mean_size": 5.0, "mean_absolute_difference_in_changes_between_members_as_percent_of_their_mean_size": 10.0}, "CCSD(T) on a cluster against r²SCAN+rVV10": {"on_each_member's_sign": {"agree": 2, "disagree": 0}, "on_each_pair's_order": {"agree": 1, "disagree": 0}, "mean_difference": 0.205, "mean_absolute_difference_as_percent_of_the_mean_size": 12.8, "mean_absolute_difference_in_changes_between_members_as_percent_of_their_mean_size": 7.5}, "RPBE against r²SCAN+rVV10": {"on_each_member's_sign": {"agree": 2, "disagree": 0}, "on_each_pair's_order": {"agree": 0, "disagree": 1}, "mean_difference": 0.845, "mean_absolute_difference_as_percent_of_the_mean_size": 52.8, "mean_absolute_difference_in_changes_between_members_as_percent_of_their_mean_size": 142.5}, "ωB97M-V on a cluster against r²SCAN+rVV10": {"on_each_member's_sign": {"agree": 2, "disagree": 0}, "on_each_pair's_order": {"agree": 1, "disagree": 0}, "mean_difference": 0.145, "mean_absolute_difference_as_percent_of_the_mean_size": 9.1, "mean_absolute_difference_in_changes_between_members_as_percent_of_their_mean_size": 7.5}}}, {"quantity": "the largest rise on the whole way from the reactants to the products, any desorption included, in eV", "methods_and_checks": ["Plane-wave PAW DFT on slabs in VASP 6.6.1, with no zero-point terms. A learned potential proposed the structures, r²SCAN+rVV10 converged them, and any other method is a single point on those. Where 17 saddles from the same search were set against experiments, mostly for small molecules on silicon and metals, r²SCAN+rVV10's energy from the gas was off by 0.38 eV on average (70% of their mean size), and too low in 16. Against seven measured activation energies of eliminations from silanes, halodisilanes and germanes in the gas, r²SCAN+rVV10 with zero-point terms was off by 0.18 eV on average (8%), and missed our mark on the changes between like reactions (0.28 eV off, or about 100% of their mean size). On those molecules ωB97M-V (7%) and CCSD(T) (5%) met our marks. The highest step of one atom's removal didn't predict the measured activation energies of eight whole etches of Si and SiO₂, and missed our mark. Three of those, all by halogens or their atoms, had a stage for which no path to a stable product was found, and the other five were off by 0.8 eV on average (about 80%). These checks, and any counts of repeated searches, are from calculations in our DFT code, another code. The quickest 26 of 28 steps that were searched afresh in both codes had the same sort of outcome, though in one a search found only a part of the path. Their r²SCAN+rVV10 barriers and other energies differed by a mean 0.018 eV (under 2%), and by at most 0.05 eV but for two reaction energies (0.13 and 0.28 eV), whose searches probably found different products. The other 2 weren't compared. RPBE has no dispersion term, so can put a state that dispersion binds, as it does a large adsorbed molecule, far too high. The methods' agreement is therefore also counted without it. A value “on a cluster” is a hybrid's on the slab, corrected to the named method on a cluster that is cut from it, and so isn't independent of that hybrid's."], "members": [{"member": "0, (*O)₂Si(OH)₂, bond to *O (a back bond)", "r²SCAN+rVV10": 1.8, "CCSD(T) on a cluster": 1.99, "HSE06-D3(BJ)": 1.95, "rev-vdW-DF2": 1.86, "RPBE": 2.36, "ωB97M-V on a cluster": 1.93}, {"member": "1, (*O)Si(OH)₃, bond to *O (a back bond)", "note": "Its own record lists a doubt.", "r²SCAN+rVV10": 1.83, "CCSD(T) on a cluster": 1.72, "HSE06-D3(BJ)": 1.76, "rev-vdW-DF2": 1.64, "RPBE": 2.53, "ωB97M-V on a cluster": 1.72}], "agreement": {"margin": 0.03, "all methods but CCSD(T) on a cluster and RPBE and ωB97M-V on a cluster": {"on_each_member's_sign": {"agree": 2, "disagree": 0}, "on_each_pair's_order": {"agree": 0, "disagree": 0, "too_close_to_tell": 1}}, "all methods": {"on_each_member's_sign": {"agree": 2, "disagree": 0}, "on_each_pair's_order": {"agree": 0, "disagree": 1}}, "HSE06-D3(BJ) against r²SCAN+rVV10": {"on_each_member's_sign": {"agree": 2, "disagree": 0}, "on_each_pair's_order": {"agree": 0, "disagree": 0, "too_close_to_tell": 1}, "mean_difference": 0.04, "mean_absolute_difference_as_percent_of_the_mean_size": 6.1, "mean_absolute_difference_in_changes_between_members_as_percent_of_their_mean_size": 733.3}, "rev-vdW-DF2 against r²SCAN+rVV10": {"on_each_member's_sign": {"agree": 2, "disagree": 0}, "on_each_pair's_order": {"agree": 0, "disagree": 0, "too_close_to_tell": 1}, "mean_difference": -0.065, "mean_absolute_difference_as_percent_of_the_mean_size": 6.9, "mean_absolute_difference_in_changes_between_members_as_percent_of_their_mean_size": 833.3}, "CCSD(T) on a cluster against r²SCAN+rVV10": {"on_each_member's_sign": {"agree": 2, "disagree": 0}, "on_each_pair's_order": {"agree": 0, "disagree": 0, "too_close_to_tell": 1}, "mean_difference": 0.04, "mean_absolute_difference_as_percent_of_the_mean_size": 8.3, "mean_absolute_difference_in_changes_between_members_as_percent_of_their_mean_size": 1000.0}, "RPBE against r²SCAN+rVV10": {"on_each_member's_sign": {"agree": 2, "disagree": 0}, "on_each_pair's_order": {"agree": 0, "disagree": 0, "too_close_to_tell": 1}, "mean_difference": 0.63, "mean_absolute_difference_as_percent_of_the_mean_size": 34.7, "mean_absolute_difference_in_changes_between_members_as_percent_of_their_mean_size": 466.7}, "ωB97M-V on a cluster against r²SCAN+rVV10": {"on_each_member's_sign": {"agree": 2, "disagree": 0}, "on_each_pair's_order": {"agree": 0, "disagree": 0, "too_close_to_tell": 1}, "mean_difference": 0.01, "mean_absolute_difference_as_percent_of_the_mean_size": 6.6, "mean_absolute_difference_in_changes_between_members_as_percent_of_their_mean_size": 800.0}}}, {"quantity": "the saddle's energy from the gas, in eV", "methods_and_checks": ["Plane-wave PAW DFT on slabs in VASP 6.6.1, with no zero-point terms. A learned potential proposed the structures, r²SCAN+rVV10 converged them, and any other method is a single point on those. Where 17 saddles from the same search were set against experiments, mostly for small molecules on silicon and metals, r²SCAN+rVV10's energy from the gas was off by 0.38 eV on average (70% of their mean size), and too low in 16. Against seven measured activation energies of eliminations from silanes, halodisilanes and germanes in the gas, r²SCAN+rVV10 with zero-point terms was off by 0.18 eV on average (8%), and missed our mark on the changes between like reactions (0.28 eV off, or about 100% of their mean size). On those molecules ωB97M-V (7%) and CCSD(T) (5%) met our marks. The highest step of one atom's removal didn't predict the measured activation energies of eight whole etches of Si and SiO₂, and missed our mark. Three of those, all by halogens or their atoms, had a stage for which no path to a stable product was found, and the other five were off by 0.8 eV on average (about 80%). These checks, and any counts of repeated searches, are from calculations in our DFT code, another code. The quickest 26 of 28 steps that were searched afresh in both codes had the same sort of outcome, though in one a search found only a part of the path. Their r²SCAN+rVV10 barriers and other energies differed by a mean 0.018 eV (under 2%), and by at most 0.05 eV but for two reaction energies (0.13 and 0.28 eV), whose searches probably found different products. The other 2 weren't compared. RPBE has no dispersion term, so can put a state that dispersion binds, as it does a large adsorbed molecule, far too high. The methods' agreement is therefore also counted without it. A value “on a cluster” is a hybrid's on the slab, corrected to the named method on a cluster that is cut from it, and so isn't independent of that hybrid's."], "members": [{"member": "0, (*O)₂Si(OH)₂, bond to *O (a back bond)", "r²SCAN+rVV10": 0.77, "CCSD(T) on a cluster": 0.99, "HSE06-D3(BJ)": 0.92, "rev-vdW-DF2": 0.9, "RPBE": 2.0, "ωB97M-V on a cluster": 0.93}, {"member": "1, (*O)Si(OH)₃, bond to *O (a back bond)", "note": "Its own record lists a doubt.", "r²SCAN+rVV10": 0.18, "CCSD(T) on a cluster": 0.47, "HSE06-D3(BJ)": 0.39, "rev-vdW-DF2": 0.37, "RPBE": 2.11, "ωB97M-V on a cluster": 0.4}], "agreement": {"margin": 0.03, "all methods but CCSD(T) on a cluster and RPBE and ωB97M-V on a cluster": {"on_each_member's_sign": {"agree": 2, "disagree": 0}, "on_each_pair's_order": {"agree": 1, "disagree": 0}}, "all methods": {"on_each_member's_sign": {"agree": 2, "disagree": 0}, "on_each_pair's_order": {"agree": 0, "disagree": 1}}, "HSE06-D3(BJ) against r²SCAN+rVV10": {"on_each_member's_sign": {"agree": 2, "disagree": 0}, "on_each_pair's_order": {"agree": 1, "disagree": 0}, "mean_difference": 0.18, "mean_absolute_difference_as_percent_of_the_mean_size": 37.9, "mean_absolute_difference_in_changes_between_members_as_percent_of_their_mean_size": 10.2}, "rev-vdW-DF2 against r²SCAN+rVV10": {"on_each_member's_sign": {"agree": 2, "disagree": 0}, "on_each_pair's_order": {"agree": 1, "disagree": 0}, "mean_difference": 0.16, "mean_absolute_difference_as_percent_of_the_mean_size": 33.7, "mean_absolute_difference_in_changes_between_members_as_percent_of_their_mean_size": 10.2}, "CCSD(T) on a cluster against r²SCAN+rVV10": {"on_each_member's_sign": {"agree": 2, "disagree": 0}, "on_each_pair's_order": {"agree": 1, "disagree": 0}, "mean_difference": 0.255, "mean_absolute_difference_as_percent_of_the_mean_size": 53.7, "mean_absolute_difference_in_changes_between_members_as_percent_of_their_mean_size": 11.9}, "RPBE against r²SCAN+rVV10": {"on_each_member's_sign": {"agree": 2, "disagree": 0}, "on_each_pair's_order": {"agree": 0, "disagree": 1}, "mean_difference": 1.58, "mean_absolute_difference_as_percent_of_the_mean_size": 332.6, "mean_absolute_difference_in_changes_between_members_as_percent_of_their_mean_size": 118.6}, "ωB97M-V on a cluster against r²SCAN+rVV10": {"on_each_member's_sign": {"agree": 2, "disagree": 0}, "on_each_pair's_order": {"agree": 1, "disagree": 0}, "mean_difference": 0.19, "mean_absolute_difference_as_percent_of_the_mean_size": 40.0, "mean_absolute_difference_in_changes_between_members_as_percent_of_their_mean_size": 10.2}}}, {"quantity": "the adsorption energy, in eV", "methods_and_checks": ["Plane-wave PAW DFT on slabs in VASP 6.6.1, with no zero-point terms. A learned potential proposed the structures, r²SCAN+rVV10 converged them, and any other method is a single point on those. Where 17 saddles from the same search were set against experiments, mostly for small molecules on silicon and metals, r²SCAN+rVV10's energy from the gas was off by 0.38 eV on average (70% of their mean size), and too low in 16. Against seven measured activation energies of eliminations from silanes, halodisilanes and germanes in the gas, r²SCAN+rVV10 with zero-point terms was off by 0.18 eV on average (8%), and missed our mark on the changes between like reactions (0.28 eV off, or about 100% of their mean size). On those molecules ωB97M-V (7%) and CCSD(T) (5%) met our marks. The highest step of one atom's removal didn't predict the measured activation energies of eight whole etches of Si and SiO₂, and missed our mark. Three of those, all by halogens or their atoms, had a stage for which no path to a stable product was found, and the other five were off by 0.8 eV on average (about 80%). These checks, and any counts of repeated searches, are from calculations in our DFT code, another code. The quickest 26 of 28 steps that were searched afresh in both codes had the same sort of outcome, though in one a search found only a part of the path. Their r²SCAN+rVV10 barriers and other energies differed by a mean 0.018 eV (under 2%), and by at most 0.05 eV but for two reaction energies (0.13 and 0.28 eV), whose searches probably found different products. The other 2 weren't compared. RPBE has no dispersion term, so can put a state that dispersion binds, as it does a large adsorbed molecule, far too high. The methods' agreement is therefore also counted without it. A value “on a cluster” is a hybrid's on the slab, corrected to the named method on a cluster that is cut from it, and so isn't independent of that hybrid's."], "members": [{"member": "0, (*O)₂Si(OH)₂, bond to *O (a back bond)", "r²SCAN+rVV10": -1.04, "CCSD(T) on a cluster": -1.0, "HSE06-D3(BJ)": -1.03, "rev-vdW-DF2": -0.96, "RPBE": -0.37, "ωB97M-V on a cluster": -1.0}, {"member": "1, (*O)Si(OH)₃, bond to *O (a back bond)", "note": "Its own record lists a doubt.", "r²SCAN+rVV10": -1.22, "CCSD(T) on a cluster": -1.15, "HSE06-D3(BJ)": -1.18, "rev-vdW-DF2": -1.13, "RPBE": -0.42, "ωB97M-V on a cluster": -1.15}], "agreement": {"margin": 0.03, "all methods but CCSD(T) on a cluster and RPBE and ωB97M-V on a cluster": {"on_each_member's_sign": {"agree": 2, "disagree": 0}, "on_each_pair's_order": {"agree": 1, "disagree": 0}}, "all methods": {"on_each_member's_sign": {"agree": 2, "disagree": 0}, "on_each_pair's_order": {"agree": 1, "disagree": 0}}, "HSE06-D3(BJ) against r²SCAN+rVV10": {"on_each_member's_sign": {"agree": 2, "disagree": 0}, "on_each_pair's_order": {"agree": 1, "disagree": 0}, "mean_difference": 0.025, "mean_absolute_difference_as_percent_of_the_mean_size": 2.2, "mean_absolute_difference_in_changes_between_members_as_percent_of_their_mean_size": 16.7}, "rev-vdW-DF2 against r²SCAN+rVV10": {"on_each_member's_sign": {"agree": 2, "disagree": 0}, "on_each_pair's_order": {"agree": 1, "disagree": 0}, "mean_difference": 0.085, "mean_absolute_difference_as_percent_of_the_mean_size": 7.5, "mean_absolute_difference_in_changes_between_members_as_percent_of_their_mean_size": 5.6}, "CCSD(T) on a cluster against r²SCAN+rVV10": {"on_each_member's_sign": {"agree": 2, "disagree": 0}, "on_each_pair's_order": {"agree": 1, "disagree": 0}, "mean_difference": 0.055, "mean_absolute_difference_as_percent_of_the_mean_size": 4.9, "mean_absolute_difference_in_changes_between_members_as_percent_of_their_mean_size": 16.7}, "RPBE against r²SCAN+rVV10": {"on_each_member's_sign": {"agree": 2, "disagree": 0}, "on_each_pair's_order": {"agree": 1, "disagree": 0}, "mean_difference": 0.735, "mean_absolute_difference_as_percent_of_the_mean_size": 65.0, "mean_absolute_difference_in_changes_between_members_as_percent_of_their_mean_size": 72.2}, "ωB97M-V on a cluster against r²SCAN+rVV10": {"on_each_member's_sign": {"agree": 2, "disagree": 0}, "on_each_pair's_order": {"agree": 1, "disagree": 0}, "mean_difference": 0.055, "mean_absolute_difference_as_percent_of_the_mean_size": 4.9, "mean_absolute_difference_in_changes_between_members_as_percent_of_their_mean_size": 16.7}}}, {"quantity": "the reaction energy, in eV", "methods_and_checks": ["Plane-wave PAW DFT on slabs in VASP 6.6.1, with no zero-point terms. A learned potential proposed the structures, r²SCAN+rVV10 converged them, and any other method is a single point on those. Where 17 saddles from the same search were set against experiments, mostly for small molecules on silicon and metals, r²SCAN+rVV10's energy from the gas was off by 0.38 eV on average (70% of their mean size), and too low in 16. Against seven measured activation energies of eliminations from silanes, halodisilanes and germanes in the gas, r²SCAN+rVV10 with zero-point terms was off by 0.18 eV on average (8%), and missed our mark on the changes between like reactions (0.28 eV off, or about 100% of their mean size). On those molecules ωB97M-V (7%) and CCSD(T) (5%) met our marks. The highest step of one atom's removal didn't predict the measured activation energies of eight whole etches of Si and SiO₂, and missed our mark. Three of those, all by halogens or their atoms, had a stage for which no path to a stable product was found, and the other five were off by 0.8 eV on average (about 80%). These checks, and any counts of repeated searches, are from calculations in our DFT code, another code. The quickest 26 of 28 steps that were searched afresh in both codes had the same sort of outcome, though in one a search found only a part of the path. Their r²SCAN+rVV10 barriers and other energies differed by a mean 0.018 eV (under 2%), and by at most 0.05 eV but for two reaction energies (0.13 and 0.28 eV), whose searches probably found different products. The other 2 weren't compared. RPBE has no dispersion term, so can put a state that dispersion binds, as it does a large adsorbed molecule, far too high. The methods' agreement is therefore also counted without it. A value “on a cluster” is a hybrid's on the slab, corrected to the named method on a cluster that is cut from it, and so isn't independent of that hybrid's."], "members": [{"member": "0, (*O)₂Si(OH)₂, bond to *O (a back bond)", "note": "It's to the lowest product found, which is at another bond or site than the path. The path's own is +0.01 eV in r²SCAN+rVV10. ", "r²SCAN+rVV10": -0.63, "HSE06-D3(BJ)": -0.53, "rev-vdW-DF2": -0.47, "RPBE": 0.43}, {"member": "1, (*O)Si(OH)₃, bond to *O (a back bond)", "note": "Its own record lists a doubt.", "r²SCAN+rVV10": 0.61, "CCSD(T) on a cluster": 0.57, "HSE06-D3(BJ)": 0.57, "rev-vdW-DF2": 0.5, "RPBE": -0.23, "ωB97M-V on a cluster": 0.56}], "agreement": {"margin": 0.03, "all methods but RPBE and CCSD(T) on a cluster and ωB97M-V on a cluster": {"on_each_member's_sign": {"agree": 2, "disagree": 0}, "on_each_pair's_order": {"agree": 1, "disagree": 0}}, "all methods": {"on_each_member's_sign": {"agree": 0, "disagree": 2}, "on_each_pair's_order": {"agree": 0, "disagree": 1}}, "HSE06-D3(BJ) against r²SCAN+rVV10": {"on_each_member's_sign": {"agree": 2, "disagree": 0}, "on_each_pair's_order": {"agree": 1, "disagree": 0}, "mean_difference": 0.03, "mean_absolute_difference_as_percent_of_the_mean_size": 11.3, "mean_absolute_difference_in_changes_between_members_as_percent_of_their_mean_size": 11.3}, "rev-vdW-DF2 against r²SCAN+rVV10": {"on_each_member's_sign": {"agree": 2, "disagree": 0}, "on_each_pair's_order": {"agree": 1, "disagree": 0}, "mean_difference": 0.025, "mean_absolute_difference_as_percent_of_the_mean_size": 21.8, "mean_absolute_difference_in_changes_between_members_as_percent_of_their_mean_size": 21.8}, "RPBE against r²SCAN+rVV10": {"on_each_member's_sign": {"agree": 0, "disagree": 2}, "on_each_pair's_order": {"agree": 0, "disagree": 1}, "mean_difference": 0.11, "mean_absolute_difference_as_percent_of_the_mean_size": 153.2, "mean_absolute_difference_in_changes_between_members_as_percent_of_their_mean_size": 153.2}}}]}